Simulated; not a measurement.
{"formula": "GeSb2Te4", "space_group": "R3m", "property": "orbital make-up of the electronic states", "method": {"name": "r²SCAN+rVV10, with Löwdin's projections of the states", "program": "our DFT code", "known_error": "In our tests on 61 crystals, our DFT code and VASP agreed within 0.05 eV on a centre and 1 point on a share nine times in ten, but another choice of orbitals often changes a share by 10 to 60% of itself, and typically moves a centre by 0.1 eV, or by 0.3 for an early metal's d and 0.7 for a metal's p."}, "notes": ["Our DFT code projects the states on free atoms' orbitals, made orthogonal by Löwdin's method, and our own script averages over energy, so counts and shares are approximate.", "A shell's centre is the mean energy of the middle 80% of its filled states, over all its element's atoms, and its marks are the means around their 10% and 90% points. Its count includes its share of the bonds, so a formally empty shell has one too.", "Energies are from the valence-band top, and states are counted down to −17 eV. A shell may have gaps between its marks, so its centre is a mean and needn't be a level. Weight in a distant band can pull a mark far out, and the centre too.", "The shares of the highest filled and the lowest empty state are means over any states that are degenerate with them. Those within 0.3 eV can differ, since a flatter band nearby can outweigh that state.", "The rest of the states lies in shells that aren't named, such as most elements' outer s, or in no orbital, as between the atoms.", "These states are calculated without spin–orbit coupling, which would split Sb 5p and Te 5p, and could mix or swap the make-up of the band edges.", "The remaining notes are on the crystal's structure and ground state.", "Without spin–orbit coupling, a narrow gap in r²SCAN+rVV10 of a compound of Sb, Te, Hg or Tl can be too wide as well as too narrow.", "With spin–orbit coupling a gap in r²SCAN+rVV10 is usually too narrow, so it needn't be nearer the real one than the gap without."], "caution": "The crystal's structure or ground state is in some doubt; see the notes after the results.", "values": {"filled_shells": {"Ge 4s": {"electrons_per_atom": 1.8, "centre_eV": -7.67, "lower_mark_eV": -11.6, "upper_mark_eV": -1.5}, "Ge 4p": {"electrons_per_atom": 2.3, "centre_eV": null, "lower_mark_eV": null, "upper_mark_eV": -1.5}, "Sb 5s": {"electrons_per_atom": 1.9, "centre_eV": -9.39, "lower_mark_eV": -12.9, "upper_mark_eV": -2.4}, "Sb 5p": {"electrons_per_atom": 2.8, "centre_eV": null, "lower_mark_eV": null, "upper_mark_eV": -2.2}, "Te 5s": {"electrons_per_atom": 1.8, "centre_eV": -11.58, "lower_mark_eV": -13.0, "upper_mark_eV": -7.1}, "Te 5p": {"electrons_per_atom": 4.2, "centre_eV": -3.11, "lower_mark_eV": -6.6, "upper_mark_eV": -1.1}}, "shares_within_0.3_eV_of_the_valence_band_top_percent": {"Te 5p": 57, "Sb 5p": 18, "Ge 4s": 11, "Ge 4p": 5, "Te 5s": 4, "Sb 5s": 3, "the rest": 2}, "shares_within_0.3_eV_of_the_conduction_band_bottom_percent": {"Sb 5p": 50, "Te 5p": 30, "Ge 4p": 8, "Te 5s": 5, "Ge 4s": 2, "Sb 5s": 1, "the rest": 5}, "shares_of_the_highest_filled_state_percent": {"Te 5p": 53, "Sb 5p": 14, "Ge 4s": 13, "Te 5s": 7, "Sb 5s": 5, "Ge 4p": 3, "the rest": 4}, "shares_of_the_lowest_empty_state_percent": {"Sb 5p": 55, "Te 5p": 22, "Ge 4p": 11, "Te 5s": 7, "Sb 5s": 1, "the rest": 4}}, "structure": {"cell": {"a": 4.223, "c": 42.779}, "sites": [["Ge", "3a", 0, 0, 0], ["Sb", "3a", 0, 0, 0.2422], ["Sb", "3a", 0, 0, 0.4816], ["Te", "3a", 0, 0, 0.1081], ["Te", "3a", 0, 0, 0.3663], ["Te", "3a", 0, 0, 0.6164], ["Te", "3a", 0, 0, 0.8624]], "relaxed_in": "r²SCAN+rVV10", "starting_structure": "a calculated one from the Materials Project"}, "ground_state": {"method": "r²SCAN+rVV10", "program": "our DFT code", "energy_above_hull_meV_per_atom": 17, "magnetic_order": "none"}, "notes_on_the_results": {"notes": ["Part of Ge 4p lies far down, among the s bands, which pull its lower mark down to −10.6 eV, and can pull its centre too, which comes out at −3.87 eV, so neither is given as a value.", "Part of Sb 5p lies far down, among the s bands, which pull its lower mark down to −9.8 eV, and can pull its centre too, which comes out at −4.35 eV, so neither is given as a value.", "The remaining notes are on the crystal's structure and ground state.", "The crystal's relaxation moved far from the starting structure.", "Another structure of this formula, one from Alexandria in space group R-3m, lies 9 meV per atom below the crystal."]}, "run_times": {"this_property": ["Our DFT code, r²SCAN+rVV10 single point with density of states (7 atoms, 8×8×8 k-mesh, 15×15×15 k-mesh for the density of states): 40 s on 16 vCPUs (AMD EPYC)."]}}